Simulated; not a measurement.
{"formula": "PuBr3", "space_group": "C2/m", "property": "electric field gradients and quadrupole couplings", "method": {"name": "r²SCAN+rVV10", "program": "dft", "known_error": "In our tests on 74 crystals, none a known magnet or with a U, 83 quadrupole couplings lay typically 10% from the measured ones, but small ones can be far off, and in four salts with nearly degenerate d orbitals Fe's Mössbauer splittings were mostly 1.6 to 3 times too large."}, "notes": ["The gradients are for atoms at rest. Vzz is the tensor's principal value of largest size. A coupling is the size of eQVzz/h, for the isotope's tabulated quadrupole moment Q (Stone, IAEA, INDC(NDS)-0833, 2021). A site's number counts its element's sites in the structure's order.", "Spin–orbit coupling is left out, which can move the gradients at and beside Pu. In our tests it moved some heavy elements' by next to nothing, and Bi's in Bi₂Se₃ by over half.", "The gradients are those of the magnetic state, whose order, uneven filling of the orbitals or slight distortion can give a site a gradient or an asymmetry that the structure's symmetry forbids. Where it makes a site's atoms differ, the largest is given. An NQR line leaves out the hyperfine field of that order, which would split it.", "The remaining notes are on the crystal's structure and ground state.", "A partly filled 5f shell has several states in r²SCAN, and a calculation can end in one that is up to 0.1 eV per atom above the lowest, with another gap and another ranking of the magnetic orders.", "r²SCAN puts the filled 5f levels of plutonium too high and the empty ones too low, so the real gap may be much wider than r²SCAN's, as it was by 1.5 to 2 eV in our tests of three dioxides.", "r²SCAN+rVV10 can choose the wrong magnetic order, or give one to a crystal that really has none."], "caution": "The crystal's structure or ground state is in some doubt; see the notes after the results.", "structure": {"cell": {"a": 12.681, "b": 4.083, "c": 9.132, "beta": 90.47}, "sites": [["Pu", "4i", 0.2405, 0, 0.2483], ["Br", "4i", 0.1454, 0, 0.5661], ["Br", "4i", 0.1461, 0, 0.9335], ["Br", "4i", 0.4211, 0, 0.7497]], "relaxed_in": "r²SCAN+rVV10", "starting_structure": "a calculated one from the Materials Project"}, "values": {"sites": {"Pu": {"Vzz_1e21_V_per_m2": null}, "Br1": {"Vzz_1e21_V_per_m2": -8.33, "asymmetry": 0.35, "Vzz_axis": "at 74° to its shortest bond (to Pu)", "isotope": "79Br", "quadrupole_coupling_size_MHz": 62.2, "highest_NQR_line_MHz": 31.7}, "Br2": {"Vzz_1e21_V_per_m2": -7.29, "asymmetry": 0.73, "Vzz_axis": "at 75° to its shortest bond (to Pu)", "isotope": "79Br", "quadrupole_coupling_size_MHz": 54.4, "highest_NQR_line_MHz": 29.5}, "Br3": {"Vzz_1e21_V_per_m2": -11.1, "asymmetry": 0.27, "Vzz_axis": "at 86° to its shortest bond (to Pu)", "isotope": "79Br", "quadrupole_coupling_size_MHz": 82.7, "highest_NQR_line_MHz": 41.9}}}, "ground_state": {"method": "r²SCAN+rVV10", "program": "dft", "energy_above_hull_meV_per_atom": 0, "magnetic_order": "ferromagnetic", "kind_of_order_is_decided_in_this_method": false}, "notes_on_the_results": {"notes": ["In 10²¹ V/m², Vzz comes out as +13.8 (asymmetry 0.78) at Pu. That isn't given as a value, since the f shell may be partly filled, and this calculation can't be relied on for which of its orbitals are filled.", "By Löwdin's projections, Br1's p orbital along the axis of Vzz holds 1.81 electrons, and the two across it 1.73 each on average; Br2's p orbital along the axis of Vzz holds 1.80 electrons, and the two across it 1.73 each on average; Br3's p orbital along the axis of Vzz holds 1.81 electrons, and the two across it 1.73 each on average. These counts move charge from anions to cations, so they compare only between sites with like neighbours, and to about 0.03 electron. In our tests an imbalance of under 0.2 electron followed the gradient poorly.", "The remaining notes are on the crystal's structure and ground state.", "The ground state's moments on plutonium are the spins alone, without the orbital moments that spin–orbit coupling brings. The real moments on plutonium, and their order, may be quite different, or they may vanish.", "The magnetic order is undecided, since the lowest states are too close to rank with confidence.", "The gap depends on the order: in r²SCAN+rVV10 and on the same k-points, another state, with opposed spins and no net moment, has a gap that is 0.05 eV wider."]}, "run_times": {"this_property": ["r²SCAN+rVV10 single point with electric field gradients (8 atoms, 160 k-points, spin-polarised): 60 s on 16 vCPUs (AMD EPYC).", "r²SCAN+rVV10 single point (8 atoms, 160 k-points, spin-polarised): 56 s on 16 vCPUs (AMD EPYC).", "Together these used 31 vCPU-minutes."]}}